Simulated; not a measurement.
{"formula": "Y4MgAg2Zn", "space_group": "R-3m", "property": "Bader charges", "method": {"name": "r²SCAN, with Bader's analysis of the density", "program": "our DFT code", "known_error": "In our tests on over 100 crystals, our DFT code's and VASP's mean charges of an element differed by 0.01 e in the median, and by about 0.3 e at most, in perchlorates, where our DFT code's match a calculation with all the electrons."}, "notes": ["A Bader charge is not an oxidation state: in a salt it's usually smaller, and in an alloy it also counts how the atoms share the space.", "Our own script averages the atoms' charges, and gives any maximum of the density on a bond between two like atoms of a non-metal or metalloid to those atoms.", "Electrons between the atoms, as in an electride, count as an atom's unless the density has a maximum there."], "values": {"mean_charges_e": {"Y": 1.45, "Mg": 0.07, "Ag": -2.11, "Zn": -1.67}, "mean_basin_volumes_Å3": {"Y": 18.6, "Mg": 19.9, "Ag": 35.8, "Zn": 29.8}}, "structure": {"cell": {"a": 5.173, "c": 25.323}, "sites": [["Y", "6c", 0, 0, 0.1307], ["Y", "6c", 0, 0, 0.3812], ["Mg", "3a", 0, 0, 0], ["Ag", "6c", 0, 0, 0.2574], ["Zn", "3b", 0, 0, 0.5]], "relaxed_in": "r²SCAN", "starting_structure": "a calculated one from the Alexandria database"}, "ground_state": {"method": "r²SCAN", "program": "our DFT code", "energy_above_hull_meV_per_atom": 25, "magnetic_order": "none"}, "run_times": {"this_property": ["Our DFT code, r²SCAN single point with Bader charges (8 atoms, 500 k-points): 19 s on 4 vCPUs (AMD EPYC)."]}}